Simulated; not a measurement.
{"film": "amorphous In–Zn oxide (In:Zn = 2:1)", "defect": "none", "method": "Plane-wave PAW DFT in VASP 6.6.1, with the potentials In_d, Ga_d_GW, Zn, O and H, at 450 eV, in a periodic amorphous cell of about 72 metal atoms, made self-consistent at the one k-point (¼, ¼, ¼). Each run begins with a rough one in PBEsol, which in a charged cell gives a BRMIX warning, as it starts from neutral atoms. Every run is a single point at a structure that r²SCAN relaxed in our DFT code, in a cell that a learned potential had quenched. r²SCAN and LAK are meta-GGAs, and HSE06 is a screened hybrid. A quadrupole coupling, as NMR sees it, is C_Q = eQV_zz/h, where V_zz is the largest principal value in size of the electric field gradient at the nucleus, with the atoms at rest and no spin. η is that tensor's asymmetry, from 0 to 1, and near 1 the sign of C_Q means little. Q is 2.85783 for ²H, −25.58 for ¹⁷O, 772 for ¹¹⁵In, 107 for ⁷¹Ga and 122 for ⁶⁷Zn, in mb (Pyykkö, Mol. Phys. 116, 1328, 2018), the last good to 8%. The cores are frozen, so their polarisation is left out. Semicore r²SCAN frees the s and p shells under the metals' d shells, with their _sv_GW potentials at 520 eV. In, Ga and Zn count as bonded to O within 2.65, 2.35 and 2.5 Å, and to H within 2.45, 2.2 and 2.25, and H to O within 1.3.", "film's_making": "The film is modelled by 8 cubic, periodic and stoichiometric cells of 168 atoms, with no surface and no hydrogen of their own. A learned potential cooled each from a melt, at 30 K/ps from 1,900 to 700 K, at no pressure. Most compositions were cooled more slowly, but those like this one then tend to crystallise. r²SCAN relaxed the cells to zero pressure, though a cube keeps a shear stress of about 1 GPa, and aged them: it put a vacancy (neutral, and +2) or a proton at each O, or a hydride beside each metal atom, relaxed, undid that and relaxed again, and kept any form that was over 0.04 eV lower with no O–O or metal–metal bond. A wider search can still find lower ones. A sputtered or ALD film isn't made so, and its structure may differ.", "known_errors": "Against PySCF's r²SCAN with all electrons in 11 small molecules, the gradients at In, Ga and Zn were on average 10 to 12% too small with the usual potentials, and 2 to 4% with semicore ones, which free the next s and p shells. With either they were about 4% too small at O, and 3% too large at H. In four cells of amorphous InGaZnO₄, semicore potentials raised In's by 10%, Ga's by 9% and Zn's by 4%. No value here is corrected for that. In five defects' cells with the usual potentials, a cutoff of 600 eV or four k-points moved an element's in r²SCAN by under 1% on average. No larger cell was tried, and no second code has repeated a film.", "lab_check": "Against seven measured couplings of Zn, Ga and O in crystalline oxides and hydroxides, r²SCAN's median miss was 20%, which misses our bar of 15%, LAK's 20% and HSE06's 18%. r²SCAN's were 20 to 26% too small at three Ga, 43% at the one Zn, and up to 17% too large at three O. With semicore potentials, which we tried afterwards, its median miss was 18%. We found none at In or H, or in a film.", "series": "Quadrupole couplings: perfect cells of amorphous In–Zn oxide (In:Zn = 2:1)", "cell": {"name": "cell 8", "atoms": "In48 Zn24 O96", "side_Å": 13.08, "film's_density_g/cm³": 6.48}, "¹¹⁵In": {"columns": "the atom (and its neighbours), its shortest and longest bonds in Å, C_Q in MHz in r²SCAN, LAK, HSE06 and semicore r²SCAN, and η in r²SCAN", "rows": ["0 (5 O) 2.04 2.15 226 224 236 262 0.45", "1 (4 O) 2.03 2.09 241 239 254 274 0.82", "2 (6 O) 2.04 2.37 -297 -297 -311 -305 0.37", "3 (5 O) 2.08 2.19 -161 -159 -173 -178 0.35", "4 (5 O) 2.10 2.23 280 276 295 305 0.35", "5 (6 O) 2.12 2.30 190 188 201 206 0.55", "6 (6 O) 2.12 2.52 108 105 114 122 0.95", "7 (6 O) 2.07 2.29 144 143 152 151 0.48", "8 (5 O) 2.05 2.22 255 254 268 270 0.52", "9 (5 O) 2.01 2.21 384 380 406 424 0.67", "10 (6 O) 2.10 2.24 185 182 194 194 0.35", "11 (6 O) 2.08 2.35 -89 -87 -91 -86 0.34", "12 (6 O) 2.09 2.44 271 268 284 292 0.24", "13 (5 O) 2.05 2.31 241 239 252 252 0.54", "14 (6 O) 2.12 2.42 110 109 117 119 0.86", "15 (6 O) 2.12 2.30 47 46 51 39 0.83", "16 (4 O) 2.03 2.15 -329 -325 -352 -362 0.48", "17 (5 O) 2.11 2.19 76 -75 -79 77 1.00", "18 (6 O) 2.12 2.25 120 118 126 131 0.79", "19 (6 O) 2.09 2.36 -125 -123 -133 -134 0.48", "20 (6 O) 2.07 2.42 166 166 176 178 0.77", "21 (5 O) 2.09 2.31 214 209 226 237 0.40", "22 (5 O) 2.06 2.22 228 226 237 259 0.24", "23 (5 O) 2.06 2.24 97 96 104 94 0.01", "24 (5 O) 2.06 2.24 -164 -163 -172 -176 0.14", "25 (6 O) 2.04 2.48 143 143 147 150 0.65", "26 (6 O) 2.03 2.61 -283 -281 -301 -296 0.61", "27 (6 O) 2.13 2.25 155 151 164 165 0.92", "28 (5 O) 2.05 2.27 182 180 194 218 0.83", "29 (5 O) 2.08 2.23 -153 -151 -162 -168 0.74", "30 (6 O) 2.13 2.37 156 154 165 171 0.79", "31 (5 O) 2.04 2.22 148 146 -153 156 0.98", "32 (5 O) 2.05 2.34 -247 -245 -260 -265 0.67", "33 (6 O) 2.16 2.33 191 189 202 218 0.30", "34 (6 O) 2.11 2.48 157 156 165 173 0.40", "35 (5 O) 2.06 2.30 -131 -129 -139 -154 0.64", "36 (5 O) 2.09 2.25 -219 -217 -232 237 0.96", "37 (5 O) 2.02 2.24 352 348 368 375 0.63", "38 (5 O) 2.04 2.29 -303 -300 -324 -331 0.30", "39 (5 O) 2.04 2.25 217 215 231 238 0.36", "40 (6 O) 2.12 2.41 -138 -137 146 159 0.99", "41 (6 O) 2.12 2.47 282 279 298 307 0.55", "42 (6 O) 2.08 2.32 -86 -87 -90 -96 0.61", "43 (4 O) 2.05 2.12 227 223 240 244 0.62", "44 (5 O) 2.07 2.34 -239 -237 -255 -268 0.19", "45 (6 O) 2.14 2.42 214 211 224 236 0.81", "46 (6 O) 2.01 2.58 -340 -339 -360 -363 0.92", "47 (5 O) 2.08 2.20 129 128 135 149 0.86"], "mean_size_of_C_Q_MHz": {"all": {"r²SCAN": 197, "LAK": 195, "HSE06": 207, "semicore r²SCAN": 214}, "the 3 with 4 O": {"r²SCAN": 266, "LAK": 262, "HSE06": 282, "semicore r²SCAN": 294}, "the 22 with 5 O": {"r²SCAN": 211, "LAK": 209, "HSE06": 223, "semicore r²SCAN": 231}, "the 23 with 6 O": {"r²SCAN": 174, "LAK": 172, "HSE06": 183, "semicore r²SCAN": 187}}}, "⁶⁷Zn": {"columns": "the atom (and its neighbours), its shortest and longest bonds in Å, C_Q in MHz in r²SCAN, LAK, HSE06 and semicore r²SCAN, and η in r²SCAN", "rows": ["48 (5 O) 1.97 2.46 -10.8 -11.1 -11.4 -11.0 0.47", "49 (4 O) 1.95 2.16 -23.2 -23.5 -24.5 -25.1 0.04", "50 (4 O) 1.92 2.07 17.9 18.4 18.3 18.2 0.61", "51 (4 O) 1.97 2.04 30.9 31.6 31.2 31.6 0.03", "52 (4 O) 1.94 2.06 16.2 16.6 17.0 16.8 0.91", "53 (5 O) 1.88 2.29 -20.2 -20.4 -21.3 -20.7 0.50", "54 (5 O) 1.91 2.36 -22.7 -23.2 -23.7 -23.7 0.25", "55 (4 O) 1.93 2.09 35.7 36.4 35.9 38.0 0.44", "56 (5 O) 2.02 2.24 -14.4 -14.8 -14.9 -14.9 0.76", "57 (5 O) 1.96 2.33 -21.6 -22.1 -22.4 -22.3 0.67", "58 (4 O) 1.93 2.04 32.7 33.3 33.1 34.6 0.57", "59 (4 O) 1.93 1.99 -14.9 -15.3 -15.7 -16.2 0.89", "60 (4 O) 1.94 2.03 -21.5 -21.9 -22.4 -22.3 0.26", "61 (4 O) 1.88 1.98 15.7 16.0 16.0 15.5 0.92", "62 (4 O) 2.00 2.02 11.0 11.4 11.2 11.9 0.63", "63 (4 O) 1.91 2.03 21.4 21.8 21.8 22.0 0.51", "64 (4 O) 1.90 2.02 -19.7 -19.8 -20.7 -20.2 0.97", "65 (4 O) 1.97 2.12 10.4 10.7 10.6 10.7 0.39", "66 (4 O) 1.91 2.14 22.9 23.3 23.3 23.8 0.82", "67 (4 O) 1.92 2.05 24.6 25.1 25.0 25.6 0.26", "68 (4 O) 1.93 2.02 15.2 15.5 15.5 15.2 0.35", "69 (4 O) 1.96 2.03 11.9 12.1 12.1 12.7 0.56", "70 (4 O) 1.90 2.02 21.0 21.3 21.4 20.6 0.32", "71 (4 O) 1.88 2.06 -22.9 -23.1 -23.9 -23.3 0.71"], "mean_size_of_C_Q_MHz": {"all": {"r²SCAN": 20.0, "LAK": 20.4, "HSE06": 20.6, "semicore r²SCAN": 20.7}, "the 19 with 4 O": {"r²SCAN": 20.5, "LAK": 20.9, "HSE06": 21.0, "semicore r²SCAN": 21.3}, "the 5 with 5 O": {"r²SCAN": 18.0, "LAK": 18.3, "HSE06": 18.7, "semicore r²SCAN": 18.5}}}, "¹⁷O": {"columns": "the atom (and its neighbours), its shortest and longest bonds in Å, C_Q in MHz in r²SCAN, LAK, HSE06 and semicore r²SCAN, and η in r²SCAN", "rows": ["72 (In3Zn) 1.99 2.23 -2.54 -2.37 -2.71 -2.52 0.99", "73 (InZn3) 1.93 2.27 1.94 1.89 1.97 1.93 0.98", "74 (In3Zn) 2.05 2.20 -2.28 -2.10 -2.43 -2.27 0.14", "75 (In3Zn) 2.07 2.37 -2.65 -2.43 -2.86 -2.63 0.41", "76 (In3Zn) 1.97 2.28 -2.13 -1.98 -2.15 -2.11 0.55", "77 (In2Zn) 1.88 2.09 4.12 3.71 4.37 4.10 0.75", "78 (In2Zn2) 2.00 2.16 -3.50 -3.25 -3.70 -3.47 0.54", "79 (Zn4) 1.91 2.29 1.75 1.58 1.83 1.75 0.84", "80 (In2Zn) 2.02 2.29 4.61 4.21 4.92 4.63 0.15", "81 (In3Zn) 1.98 2.52 -2.95 -2.70 -3.21 -2.94 0.25", "82 (In3Zn) 1.91 2.37 2.82 2.67 2.89 2.80 0.43", "83 (In3) 2.11 2.13 3.09 2.78 3.32 3.09 0.80", "84 (In2Zn2) 1.95 2.22 2.41 2.29 2.51 2.39 0.53", "85 (In4) 2.08 2.19 -2.35 -2.29 -2.42 -2.34 0.47", "86 (In2Zn) 1.94 2.04 5.43 5.10 5.66 5.42 0.41", "87 (In3) 2.08 2.18 3.11 2.83 3.35 3.11 0.70", "88 (In2Zn) 1.93 2.12 3.95 3.57 4.20 3.95 0.55", "89 (In2Zn) 1.98 2.12 4.46 4.09 4.72 4.46 0.35", "90 (InZn2) 1.88 2.05 4.70 4.32 4.97 4.70 0.79", "91 (InZn3) 1.96 2.08 -1.75 -1.58 -1.91 -1.75 0.87", "92 (In4) 2.07 2.34 2.93 2.68 3.13 2.93 0.52", "93 (In2Zn2) 2.00 2.13 -2.62 -2.36 -2.87 -2.63 0.64", "94 (In3) 2.06 2.14 4.92 4.53 5.17 4.92 0.63", "95 (In2Zn2) 1.99 2.25 4.54 4.19 4.81 4.53 0.34", "96 (In3Zn) 2.03 2.20 -2.61 -2.52 -2.72 -2.60 0.56", "97 (In3) 2.04 2.11 4.49 4.05 4.82 4.49 0.37", "98 (In4) 2.17 2.36 1.82 1.64 2.01 1.83 0.41", "99 (In4) 2.19 2.27 2.71 2.53 2.90 2.70 0.39", "100 (In2Zn) 1.93 2.12 4.83 4.49 5.07 4.82 0.61", "101 (In2Zn2) 1.95 2.44 1.94 1.80 2.08 1.95 0.35", "102 (In4) 2.09 2.27 -1.67 -1.54 -1.75 -1.65 0.47", "103 (In2Zn2) 1.98 2.19 -2.30 -2.17 -2.43 -2.30 0.38", "104 (In4) 2.17 2.41 2.17 1.91 2.42 2.18 0.94", "105 (In4) 2.05 2.34 -1.56 1.38 -1.68 -1.54 0.99", "106 (In4) 2.04 2.35 -1.87 -1.70 -1.99 -1.84 0.89", "107 (In2Zn2) 1.95 2.24 1.79 1.70 1.93 1.79 0.83", "108 (In2Zn2) 1.94 2.17 2.19 2.05 2.31 2.20 0.17", "109 (In3Zn) 1.88 2.24 -2.07 -1.95 -2.27 -2.06 0.20", "110 (In3Zn) 2.09 2.33 -3.14 -2.86 -3.37 -3.12 0.86", "111 (In4) 2.13 2.48 3.60 3.27 3.85 3.60 0.46", "112 (In3Zn) 1.93 2.30 -1.62 -1.52 -1.69 -1.62 0.27", "113 (In3Zn) 2.04 2.21 -2.44 -2.27 -2.53 -2.42 0.74", "114 (In3Zn) 1.93 2.31 -1.58 -1.44 -1.71 -1.57 0.52", "115 (InZn3) 2.00 2.18 2.47 2.46 2.48 2.44 0.33", "116 (In3Zn) 2.06 2.25 1.59 1.37 1.82 1.59 0.66", "117 (In3) 2.05 2.16 6.03 5.49 6.37 6.02 0.23", "118 (In3Zn) 2.04 2.36 3.10 2.84 3.32 3.09 0.38", "119 (In3Zn) 2.03 2.34 3.02 2.83 3.21 3.02 0.44", "120 (In2Zn) 2.01 2.10 5.50 5.07 5.79 5.49 0.75", "121 (In2Zn2) 2.01 2.42 -2.49 -2.38 -2.59 -2.48 0.82", "122 (In3) 2.06 2.13 3.84 3.48 4.10 3.82 0.33", "123 (In3Zn) 1.99 2.31 2.54 2.40 -2.66 2.53 0.97", "124 (In4) 2.12 2.25 -2.79 -2.65 -2.93 -2.76 0.66", "125 (In3Zn) 2.07 2.20 3.24 3.06 3.45 3.22 0.49", "126 (In4) 2.08 2.25 -1.73 -1.72 -1.76 -1.71 0.37", "127 (Zn4) 1.91 2.01 2.40 2.31 2.45 2.37 0.80", "128 (In2Zn) 1.96 2.18 -4.72 -4.44 -5.03 -4.71 0.89", "129 (In4) 2.15 2.30 -2.19 -2.03 -2.32 -2.20 0.94", "130 (In2Zn2) 1.97 2.18 1.58 1.50 1.70 1.57 0.56", "131 (In2Zn2) 1.96 2.30 1.89 1.76 1.97 1.87 0.83", "132 (In3Zn) 1.99 2.29 -1.95 -1.83 -1.99 -1.95 0.75", "133 (In3Zn) 1.96 2.42 -2.52 2.33 -2.69 -2.52 0.93", "134 (In3) 2.05 2.08 5.90 5.41 6.25 5.89 0.35", "135 (In2Zn2) 1.95 2.14 1.34 1.32 1.45 1.34 0.62", "136 (In4) 2.14 2.22 2.03 2.00 2.08 2.01 0.58", "137 (In2Zn2) 1.99 2.32 2.39 2.10 2.59 2.39 0.16", "138 (In4) 2.05 2.23 1.85 1.73 1.95 1.84 0.94", "139 (In3) 2.08 2.13 3.49 3.09 3.80 3.50 0.55", "140 (In3Zn) 2.09 2.18 2.57 2.46 2.70 2.55 0.81", "141 (In2Zn) 2.03 2.13 -4.47 -4.11 -4.83 -4.47 0.78", "142 (In4) 2.10 2.61 -1.85 -1.70 -1.98 -1.84 0.52", "143 (In4) 2.14 2.26 1.63 1.55 1.72 1.62 0.42", "144 (In3) 2.10 2.18 4.35 4.12 4.57 4.34 0.23", "145 (In2Zn2) 1.92 2.29 -1.39 -1.25 -1.50 -1.40 0.85", "146 (In3) 2.06 2.09 5.18 4.72 5.51 5.16 0.33", "147 (In3Zn) 2.05 2.18 -1.13 -1.13 -1.17 -1.13 0.71", "148 (In2Zn2) 2.03 2.24 4.20 4.02 4.39 4.20 0.94", "149 (In3Zn) 2.04 2.27 2.23 2.10 2.42 2.22 0.23", "150 (In2Zn2) 2.03 2.22 -1.97 -1.75 -2.14 -1.97 0.83", "151 (In2Zn) 1.99 2.18 3.06 2.90 3.19 3.05 0.84", "152 (In3Zn) 2.03 2.48 2.55 2.29 2.73 2.53 0.78", "153 (In2Zn2) 1.93 2.30 2.62 2.55 -2.69 2.62 0.97", "154 (In3) 2.07 2.16 3.80 3.37 4.14 3.80 0.49", "155 (In3Zn) 1.98 2.22 -2.08 -2.01 -2.09 -2.06 0.82", "156 (In2Zn2) 1.96 2.58 2.74 2.49 2.90 2.73 0.72", "157 (In3Zn) 2.05 2.34 -3.52 -3.30 -3.78 -3.50 0.30", "158 (In4) 2.13 2.42 1.89 1.75 2.00 1.87 0.39", "159 (In3Zn) 2.00 2.30 1.83 1.80 1.78 1.79 0.88", "160 (In3Zn) 2.11 2.47 2.57 2.40 2.69 2.55 0.31", "161 (In4) 2.02 2.25 -1.16 -0.96 -1.27 -1.15 0.67", "162 (In3Zn) 2.04 2.24 1.37 1.27 1.46 1.34 0.59", "163 (In4) 2.08 2.31 -2.95 -2.71 -3.14 -2.92 0.31", "164 (In2Zn2) 1.90 2.46 3.21 3.02 3.39 3.19 0.50", "165 (InZn3) 1.93 2.14 2.19 2.10 2.29 2.18 0.41", "166 (InZn2) 1.91 2.08 5.31 4.91 5.56 5.30 0.31", "167 (In3Zn) 2.13 2.23 -1.66 -1.56 -1.74 -1.68 0.76"], "mean_size_of_C_Q_MHz": {"all": {"r²SCAN": 2.83, "LAK": 2.63, "HSE06": 3.0, "semicore r²SCAN": 2.82}, "the 23 with 3 metals": {"r²SCAN": 4.49, "LAK": 4.12, "HSE06": 4.77, "semicore r²SCAN": 4.49}, "the 73 with 4 metals": {"r²SCAN": 2.31, "LAK": 2.16, "HSE06": 2.44, "semicore r²SCAN": 2.3}}}, "run_times": ["r²SCAN ground state, with core levels and field gradients, in VASP (168 atoms): 753 s on 16 vCPUs (AMD EPYC).", "LAK ground state, with core levels and field gradients, in VASP (168 atoms): 877 s on 16 vCPUs (AMD EPYC).", "HSE06 ground state, with core levels and field gradients, in VASP (168 atoms): 3,342 s on 16 vCPUs (Intel Xeon).", "semicore r²SCAN ground state, with core levels and field gradients, in VASP (168 atoms): 3,164 s on 16 vCPUs (AMD EPYC)."]}